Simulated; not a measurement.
{"step": "MoOCl4* + SiCl3* → MoOCl3* + SiCl4*", "face": "tetragonal MoSi₂(112)", "about": "Part of a network of reactions for the thermal atomic layer deposition of MoSi2 on itself. The slab was cut from the crystal at rev-vdW-DF2's lattice (a = 3.215, c = 7.867 Å), and is 8.3 Å thick, with its lowest 57% of atoms held and Si outermost. In rev-vdW-DF2 it had the lowest surface energy of 19 endings of 9 low-index faces that aren't polar, each in its smallest cell, at chemical potentials midway between those of the film's equilibria with its two neighbouring solids. In rev-vdW-DF2's tests of this slab with Cl, CO and an adatom, a finer k-mesh than the energies' moved an energy of adsorption by up to 0.02 eV (1.8%), a wider cell (where the site was the same) by 0.03 eV (2.3%), and more held layers by 0.09 eV (7.4%), where the percentages are of those energies' mean size. Its outer atoms shift off their symmetric places, in patterns that lie within 0.02 eV a cell of one another. The film is taken to be this form of the crystal, though it may grow in another, or be amorphous.", "method": "Plane-wave PAW DFT in our DFT code. rev-vdW-DF2 made the structures and vibrations, from starts that learned potentials proposed, and r²SCAN+rVV10, optB88-vdW and RPBE are single points on those structures. optB88-vdW is close kin to rev-vdW-DF2, so their agreement shows little, and RPBE has no dispersion, so it binds large fragments too weakly. A star marks what is adsorbed. Each fragment is alone in its cell on a clean face, where a film that grows is crowded and rough. Energies are electronic, with no zero-point energy unless they say so. The slab is Mo32Si80, with its lowest 64 atoms held, in a cell of 1.65 nm² by 27.5 Å, with a dipole correction. Its k-mesh is 2×2 shifted for structures and 2×2 shifted for energies, which are extrapolated from a Gaussian smearing of 0.2 eV. Each energy had a search for lower electronic states. rev-vdW-DF2's also tested for a magnet, and the other methods have spin only where it found one. Wavenumbers are with the slab held still, so by the reduced mass the stretch of a bond to one of its atoms is too low, by up to about half where that atom is much the lighter. Reactants and products are each at their lowest found, and apart, from runs that aren't among those timed here. For a metal complex that any cycle doses, a whole silane, H2, O2, O3 and N2O, that is only among the forms in which it lands from the gas. Atoms count as bonded within 1.22 times the sum of their covalent radii plus 0.1 Å, and hollows of different stacking aren't told apart.", "search": "The learned potential PET-MAD began 36 scans and 80 guesses with the bonds half made, and refined the lowest, which it also tried at 24 other places. Another learned potential climbed from 32 copies of the lowest tops. DFT tried 4 of the lowest paths, and a lower one may exist. Moves between sites and conformers are taken to be faster than the step. One calculator jumped between all these structures, which is the likely cause of any warning on its trajectory's energy.", "known_errors": ["Against 15 barriers of small molecules on Ru, Rh, Ir and NiAl, derived from measurements (three are those of functionals that match molecular beams, one of them RPBE), the mean absolute error was 0.41 eV (46% of the mean size) in rev-vdW-DF2, 0.50 (55%) in r²SCAN+rVV10, 0.35 (39%) in optB88-vdW and 0.16 (18%) in RPBE. On average rev-vdW-DF2 put the 7 from the gas 0.56 eV (77%) too low, the 5 splittings on the surface 0.29 eV (31%) too low and the 3 recombinations 0.28 eV (22%) too high. In rev-vdW-DF2, 29 differences between them of over 0.2 eV (0.87 on average) were 58% off, and 86% had the right sign. So rev-vdW-DF2 missed our pass mark (0.2 eV and 25%, with differences under 50% off and 85% right in sign). RPBE met it. Trends between faces are barely tested. No measured case had a halogen, a precursor or a large ligand, or was on Mo or a silicide.", "In all 26 whole reactions that were checked against tabulated enthalpies (of metal halides, carbonyls and RuO₄), all four methods put the way from the gaseous precursor to the film too far uphill, by a mean 1.6 to 1.9 eV a molecule (47% to 57% of the mean size). Their spread doesn't show this error, and how it's shared among the steps is unknown.", "A random 162 steps were searched again on PET-MAD alone, about three times as hard and from another seed. In rev-vdW-DF2 its top was over 0.1 eV lower (about 14% of a typical barrier) in 24, and that much higher in 11. Only 10 of the lower ones were converged saddles that lead to the products, and those were at most 0.5 eV lower.", "As a test of the program alone, VASP made r²SCAN+rVV10 single points on the same structures for 1099 steps of smaller fragments without spin. Its barriers differed from our DFT code's by a mean 0.004 eV (0.6% of their mean size), and by at most 0.03."], "outcome": "The top is a saddle that was converged on DFT's forces, with a negative curvature along its mode. DFT relaxations from its two sides gave the structures before and after it. Those could stop at 0.05 eV/Å, so either may be a shelf and no true minimum.", "reaction_energy_eV": {"rev-vdW-DF2": 0.09, "r²SCAN+rVV10": 0.05, "optB88-vdW": 0.19, "RPBE": 0.27, "range": "0.22 eV, 147% of their mean size (0.14 eV without RPBE)", "signs": "agree"}, "in_rev-vdW-DF2": {"apart": {"MoOCl4*": "Mo to 1 Mo and 1 Si; Cl to 1 Si (×3)", "SiCl3*": "Si to 1 Si", "MoOCl3*": "Mo to 2 Mo and 5 Si; Cl to 1 Si (×2); O to 1 Mo and 1 Si", "SiCl4*": "no bond to the slab"}, "along_the_path": {"before": {"eV_against_the_top_on_the_structures_mesh": -0.58, "parting_Mo1–Cl4_Å": 2.52, "forming_Cl4–Si8_Å": 3.7, "bonded": "Mo to 1 Mo and 2 Si; Cl to 1 Si (×3); Si to 1 Si"}, "top": {"eV_against_the_top_on_the_structures_mesh": 0.0, "parting_Mo1–Cl4_Å": 3.54, "forming_Cl4–Si8_Å": 2.68, "bonded": "Mo to 1 Mo and 2 Si; Cl to 1 Si (×3); Si to 1 Si"}, "after": {"eV_against_the_top_on_the_structures_mesh": -0.63, "parting_Mo1–Cl4_Å": 5.75, "forming_Cl4–Si8_Å": 2.07, "bonded": "Mo to 1 Si; Si to 1 Si; Cl to 1 Si (×2)"}}, "at_the_top": {"bonds_to_the_slab_Å": {"Mo1–Si(s)": [2.52, 3.12], "Mo1–Mo(s)": [3.37], "Cl2–Si(s)": [2.35], "Cl4–Si(s)": [2.19], "Si8–Si(s)": [2.6], "Cl10–Si(s)": [2.18]}, "own_bonds_Å": {"Mo1–Cl2": 2.57, "Mo1–Cl3": 2.31, "Mo1–Cl5": 2.37, "Mo1–O6": 1.71, "Cl4–Si8": 2.68, "Cl7–Si8": 2.08, "Si8–Cl9": 2.1, "Si8–Cl10": 2.66}, "bader_charges_e": {"Mo1": 1.66, "Cl2": -0.63, "Cl3": -0.46, "Cl4": -0.68, "Cl5": -0.51, "O6": -0.8, "Cl7": -0.68, "Si8": 1.61, "Cl9": -0.72, "Cl10": -0.68}, "work_function_eV": {"clean": 4.59, "with_it": 5.6}, "d_band_centre_of_the_bonded_atoms_when_clean_eV": -0.27, "largest_move_of_a_slab_atom_Å": 0.42, "wavenumbers_cm-1": "63i 31 35 40 52 61 71 73 78 87 95 109 119 129 142 144 155 157 187 206 219 236 256 273 290 331 368 455 503 890"}}, "notes": ["SiCl4* is taken as it lands from the gas, with no full bond from its Si to the slab. A form with one may be much lower, and may be the one in which it lands on another face.", "Whatever has over nine atoms other than H is in a wider cell than the rest. Each energy is taken against its own cell's clean slab.", "Past the top further bonds part, to give MoOCl3* + SiCl3* + Cl*, so the path doesn't end at the equation's products, and any backward rate follows only from detailed balance."], "doubts": ["Some of these results are doubtful; see the notes after them."], "notes_on_the_results": {"doubts": ["MoOCl4* moves distant atoms of the slab by up to 0.46 Å, so its energy may include a change of the face itself."]}, "run_times": ["a search for a fragment's poses with the learned potential PET-MAD (118 atoms): 1,463 s on 16 vCPUs (AMD EPYC).", "a search for a step's saddles with the learned potential PET-MAD (122 atoms): 6,445 s on 16 vCPUs (AMD EPYC).", "rev-vdW-DF2 search for a saddle and its ends in our DFT code, with the learned potential PET-MAD choosing the steps, 3 runs (122 atoms): 1,300 to 13,830 s each on 16 vCPUs (AMD EPYC).", "rev-vdW-DF2 relaxation of a slab in our DFT code (112 atoms): 64 s on 16 vCPUs (AMD EPYC).", "rev-vdW-DF2 single point on a slab in our DFT code, with a search for lower electronic states, 3 runs (112 to 122 atoms): 41 to 336 s each on 16 vCPUs (AMD EPYC).", "r²SCAN+rVV10 single point on a slab in our DFT code, with a search for lower electronic states, 2 runs (112 to 122 atoms): 120 to 180 s each on 16 vCPUs (AMD EPYC).", "optB88-vdW single point on a slab in our DFT code, with a search for lower electronic states, 2 runs (112 to 122 atoms): 40 to 76 s each on 16 vCPUs (AMD EPYC).", "RPBE single point on a slab in our DFT code, with a search for lower electronic states, 2 runs (112 to 122 atoms): 36 to 45 s each on 16 vCPUs (AMD EPYC, Intel Xeon).", "searches for saddles and their ends with a learned potential, and not DFT (122 atoms): 19 s on one shared H100.", "rev-vdW-DF2 relaxation of a held top in our DFT code, with the learned potential PET-MAD choosing the steps (122 atoms): 603 s on 16 vCPUs (AMD EPYC).", "rev-vdW-DF2 force constants of an adsorbate by finite differences in our DFT code, 2 runs (122 atoms): 907 to 1,105 s each on 16 vCPUs (AMD EPYC)."]}